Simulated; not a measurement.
{"formula": "LiRh2Zn3", "space_group": "Cmmm", "property": "optical response and colour of a metal", "method": {"name": "r²SCAN", "program": "dft", "known_error": "In our tests on 21 metals, its reflectance near 633 nm missed the measured one by 4 percentage points in the median, but by 19 to 28 in copper, TiN and AuAl₂, and in an earlier test by 38 in VN."}, "notes": ["The spectrum is that of independent particles, without local fields or spin–orbit coupling. The free electrons' damping isn't calculated, but taken as 0.1 eV. The transitions between bands are smeared by 0.1 eV, and their lifetimes, which would smooth peaks and dips, are left out.", "A reflectance is a flat surface's at normal incidence, and the colour is that of its mirror reflection in daylight. They and ε are means over polarisations. The film is free-standing and has that mean ε, and the sunlight is AM1.5G. The sphere is far smaller than the wavelength, and a value for a range is a mean over photon energy.", "The lowest plasmon is taken as the first energy at which ε₁ rises through zero with an ε₂ under 2, or under 5 if that zero is sharp. The strongest peak of energy loss can lie far higher. Over 8 eV ε₁ often grazes zero, so the plasmon can be many eV wide, and another zero could have counted. Its energy hasn't been tested against measurement."], "values": {"unscreened_plasma_energy_of_free_electrons_eV": 4.79, "least_unscreened_plasma_energy_over_polarisations_eV": 4.43, "polarisation_of_plasmon_and_onset": "along a", "lowest_plasmon_eV": 13.79, "interband_onset_eV": null, "reflectance_percent": {"450 nm": 47, "550 nm": 55, "633 nm": 57, "650 nm": 58}, "permittivity_at_633_nm": {"ε1": -4.6, "ε2": 18}, "interband_ε2": {"0.5 eV": 38, "0.75 eV": 27, "1 eV": 22, "1.25 eV": 21, "1.5 eV": 23, "2 eV": 17, "3 eV": 8.3, "5 eV": 7.9}, "plasmonic_quality_−ε1/ε2_at_633_nm": 0.26, "colour_CIELAB": {"L*": 79, "a*": -1, "b*": 8, "C*": 8}, "sunlight_absorbed_by_an_opaque_piece_percent": 43, "daylight_through_a_10_nm_film_percent": 30, "width_of_hyperbolic_range_eV": 0.0, "absorption_of_a_small_sphere_in_water_um2_per_um3": {"400 to 700 nm": 23, "700 to 1350 nm": 6.0}, "mean_interband_ε2_from_800_to_2500_nm": 25}, "structure": {"cell": {"a": 4.172, "b": 12.722, "c": 3.027}, "sites": [["Li", "2a", 0, 0, 0], ["Rh", "4i", 0, 0.3425, 0], ["Zn", "2c", 0.5, 0, 0.5], ["Zn", "4j", 0, 0.1751, 0.5]], "relaxed_in": "r²SCAN", "starting_structure": "a calculated one from the Alexandria database"}, "ground_state": {"method": "r²SCAN", "program": "dft", "energy_above_hull_meV_per_atom": 13, "magnetic_order": "none"}, "notes_on_the_results": {"notes": ["The free electrons' plasma energy is 4.79 eV (5.4 along a, 4.4 along b and 4.4 along c). The plasmon is given for light polarised along a, where the crystal conducts best. That polarisation's ε₁ first rises through zero at 3.27 eV, but with an ε₂ of 7.0 that is too damped to count as a plasmon. The lowest zero that is sharp, or has little loss, is the plasmon at 13.79 eV.", "Up to 8 eV, the mean ε₂ of the transitions between bands has local peaks of 40 at 0.6 eV and 8.7 at 4.8 eV. For light polarised along a, the ε₂ of the transitions between bands is already over 1 at 0.3 eV, the lowest energy that is looked at, so no onset is given. A clear window, in which it stays under 1 just above the plasmon, is looked for only where the plasmon lies under 5 eV.", "At 633 nm, depending on the polarisation, it reflects 54% along a, 62% along b and 54% along c, a contrast of 8 points.", "The absorption of a small sphere of it in water has no strong, clear peak between 0.5 and 5 eV, but rises to 60 μm² per μm³ by 5 eV. The sphere's plasmon needs ε₁ near −3.5 and a small ε₂.", "From 6.17 eV to 7.67 eV, ε₁ is negative for one polarisation and positive for another, and that is the widest of several such stretches. But to count as hyperbolic it has to be larger in size than ε₂ in both, and no such range is 0.05 eV wide. Within that stretch it comes nearest at 7.49 eV, where ε is −0.02 + 5.7i along a, 0.73 + 6.2i along b and −0.63 + 5.5i along c."]}, "run_times": {"this_property": ["r²SCAN single point with independent-particle optics (6 atoms, 756 k-points, 378-point k-mesh for the optics, 74 bands, k·p interpolation between the k-points): 75 s on 4 vCPUs (Intel Xeon)."]}}